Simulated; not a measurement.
{"formula": "Cs2Li2GeO4", "space_group": "P-1", "property": "dielectric response", "method": {"name": "r²SCAN perturbation theory, at 0 K", "program": "dft", "known_error": "In our tests against measurements, in r²SCAN, electronic permittivities of main-group and closed-shell compounds were typically 4% too high (65 crystals), and static ones under 20 were 4% off (85, mostly measured at room temperature)."}, "notes": ["The indices and the reflectance, at normal incidence, hold well below the gap and above the vibrations, and the polarisability is by Clausius and Mossotti's relation. A single permittivity is a mean over directions, and the single index and the reflectance follow from the mean electronic permittivity. The principal indices are listed lowest first, and the birefringence is their spread.", "Tensors have x along a and y in the plane of a and b, and a Born tensor is that of the atom at its site's listed position, with a row for each direction of the field. An element's sites are numbered in the structure's order.", "The listed frequencies are harmonic, at Γ and transverse, with each degenerate set given once. Stability away from Γ wasn't calculated.", "The remaining notes are on the crystal's structure and ground state.", "The gap in r²SCAN is typically 20 to 30% too narrow, by our tests."], "values": {"static_permittivity": 9.18, "electronic_permittivity": 2.97, "ionic_permittivity": 6.21, "refractive_index": 1.72, "principal_refractive_indices": [1.709, 1.73, 1.735], "birefringence": 0.026, "reflectance_below_the_gap": 0.071, "electronic_polarisability_Å3_per_formula_unit": 14.3, "static_permittivity_tensor": [[8.65, -0.24, -0.93], [-0.24, 8.52, 0.9], [-0.93, 0.9, 10.4]], "electronic_permittivity_tensor": [[3.01, -0.01, 0.01], [-0.01, 2.96, 0.03], [0.01, 0.03, 2.95]], "born_charges_e": [{"site": "Cs1", "mean": 1.37, "tensor": [[1.44, 0.03, 0.03], [0.01, 1.51, 0.02], [0.01, 0.04, 1.16]]}, {"site": "Cs2", "mean": 1.32, "tensor": [[1.39, -0.12, -0.01], [-0.12, 1.27, 0], [-0.03, -0.06, 1.31]]}, {"site": "Li1", "mean": 1.01, "tensor": [[1.18, -0.05, -0.03], [0, 0.88, -0.08], [-0.03, -0.11, 0.98]]}, {"site": "Li2", "mean": 1.0, "tensor": [[0.85, 0, -0.02], [0.02, 1.08, -0.03], [0.04, 0.08, 1.06]]}, {"site": "Ge", "mean": 2.79, "tensor": [[2.77, 0.07, -0.08], [0.14, 2.67, -0.02], [0.01, 0.04, 2.94]]}, {"site": "O1", "mean": -1.91, "tensor": [[-2.21, 0.12, -0.41], [0.12, -1.66, 0.12], [-0.38, 0.07, -1.84]]}, {"site": "O2", "mean": -1.88, "tensor": [[-1.77, -0.11, 0.16], [-0.1, -1.7, 0.24], [0.15, 0.29, -2.18]]}, {"site": "O3", "mean": -1.85, "tensor": [[-1.86, 0.37, 0.29], [0.36, -1.95, -0.3], [0.22, -0.33, -1.74]]}, {"site": "O4", "mean": -1.85, "tensor": [[-1.78, -0.31, 0.07], [-0.42, -2.1, 0.04], [0, -0.03, -1.68]]}], "infrared_active_frequencies_cm-1": [51, 64, 70, 91, 97, 100, 165, 193, 198, 283, 301, 318, 343, 355, 371, 416, 454, 466, 485, 549, 630, 678, 715, 746], "permittivity_that_each_adds": [0.44, 0.86, 0.5, 0.66, 1.0, 0.73, 0.03, 0.05, 0.14, 0.22, 0.12, 0.11, 0.15, 0.09, 0.17, 0.06, 0.19, 0.07, 0.03, 0.15, 0.18, 0.13, 0.1, 0.01], "other_optical_frequencies_cm-1": [48, 52, 56, 69, 81, 105, 112, 126, 146, 175, 182, 213, 288, 295, 314, 338, 359, 385, 401, 435, 456, 542, 582, 652, 695, 721, 756], "highest_polar_longitudinal_frequency_cm-1": 775}, "structure": {"cell": {"a": 5.678, "b": 5.825, "c": 9.434, "alpha": 84.25, "beta": 76.22, "gamma": 86.99}, "sites": [["Cs", "2i", 0.0174, 0.1487, 0.2875], ["Cs", "2i", 0.2859, 0.7306, 0.016], ["Li", "2i", 0.1946, 0.5866, 0.4215], ["Li", "2i", 0.4322, 0.1835, 0.4397], ["Ge", "2i", 0.3615, 0.3182, 0.7054], ["O", "2i", 0.1426, 0.3599, 0.5958], ["O", "2i", 0.2353, 0.2006, 0.8826], ["O", "2i", 0.4063, 0.8608, 0.3988], ["O", "2i", 0.4811, 0.4291, 0.2902]], "relaxed_in": "r²SCAN", "starting_structure": "a measured one from the Crystallography Open Database"}, "ground_state": {"method": "r²SCAN", "program": "dft", "energy_above_hull_meV_per_atom": 0, "magnetic_order": "none"}, "notes_on_the_results": {"notes": ["Of the 6.21 that the ions add to the mean permittivity, 1.00 comes from the vibration at 97 cm⁻¹ (kinetic energy 44% Cs, 26% Ge and 26% O), 0.86 from that at 64 cm⁻¹ (68% Cs, 15% O and 14% Ge) and 0.73 from that at 100 cm⁻¹ (49% Cs, 24% O and 23% Ge). The lowest vibration that adds 0.1 or more is at 51 cm⁻¹ (89% Cs), and adds 0.44. The polar vibrations' mean frequency, weighted by what each adds and taken over inverse squares, is 91 cm⁻¹.", "The lowest optical vibration's kinetic energy is 92% Cs, and the highest one's 81% O and 19% Ge.", "The structure's symmetry forbids piezoelectricity."]}, "run_times": {"this_property": ["r²SCAN DFPT Γ-point phonons, permittivity and Born charges with their ground state (18 atoms, 32 k-points, further k-points of its own for the field's response): 44 s on 16 vCPUs (AMD EPYC)."]}}